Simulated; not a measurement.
{"formula": "La3TiSb5", "space_group": "P6_3/mcm", "property": "surface energy and work function", "of": {"face": "(0 0 0 1)", "terminations": ["La3Sb3, with TiSb2 at 1.57 Å beneath it as cut", "TiSb2, with La3Sb3 at 1.57 Å beneath it as cut"]}, "method": {"name": "r²SCAN+rVV10 on a slab", "program": "dft", "known_error": "In our r²SCAN tests, work functions were 0.2 eV too low on average and up to 0.7 (37 faces of 16 crystals), and five elements' mean surface energies within 21% of measurement; compounds' are untested."}, "notes": ["The surface stress is rough: in our test on one face of a metal, it went from 0.8 to 1.9 N/m with the mesh and the thickness.", "The slab's two sides differ, so its energy and stress are their means, and any pair of numbers is in the order of the terminations.", "The slab is bare and stoichiometric. A learned potential (PET-OMat) chose its cut and starting positions, from which r²SCAN+rVV10 relaxed it, with its middle held. A reconstruction may have been missed, and no other thickness was tried.", "The values leave out spin–orbit coupling."], "values": {"mean_surface_energy_J_per_m2": 1.07, "work_function_eV": [3.53, 4.0], "mean_tensile_surface_stress_averaged_over_directions_N_per_m": 0.1, "outer_atoms_move_out_from_slab_middle_A": [{"La": -0.18, "Sb": 0.12}, {"Ti": -0.44, "Sb": -0.22}]}, "structure": {"cell": {"a": 9.566, "c": 6.278}, "sites": [["La", "6g", 0.3819, 0, 0.25], ["Ti", "2b", 0, 0, 0], ["Sb", "4d", "1/3", "2/3", 0], ["Sb", "6g", 0.7518, 0, 0.25]], "relaxed_in": "r²SCAN+rVV10", "starting_structure": "a calculated one from the Materials Project", "slab": {"atoms": 36, "thickness_A": 12.6, "surface_cell": {"a": 9.57, "b": 9.57, "gamma": 120.0}}}, "ground_state": {"method": "r²SCAN+rVV10", "program": "dft", "energy_above_hull_meV_per_atom": 0, "magnetic_order": "none"}, "notes_on_the_results": {"notes": ["The cut breaks 15.1 La–Sb (3.37 to 3.39 Å), 3.8 La–La (3.87 Å), 3.8 Ti–Sb (2.85 Å), 2.5 Sb–Sb (3.14 Å) and 1.3 Ti–Ti (3.14 Å) bonds per nm², for the two new faces together.", "Another cut of this face gives 1.05 J/m²."]}, "run_times": {"this_property": ["The learned potential PET-OMat, first guess at the structure, which DFT may not use (18 atoms): 7 s on 4 vCPUs (AMD EPYC).", "The learned potential PET-OMat, screening and relaxations of candidate slabs, 4 runs: from 47 s (at most 112 atoms, 1 face) to 3.0 min (at most 112 atoms, 11 faces) on 16 vCPUs, summing to 7.2 min.", "r²SCAN+rVV10 relaxation in a fixed cell, 5 runs (cell with vacuum): from 53 s (36 atoms, 16 k-points, 7 steps) to 8.9 min (108 atoms, 12 k-points, 6 steps) on 16 vCPUs (AMD EPYC), summing to 21 min.", "r²SCAN+rVV10 single point, 10 runs: from 32 s (18 atoms, 396 k-points) to 6.9 min (108 atoms, 20 k-points, cell with vacuum) on 16 vCPUs (AMD EPYC), summing to 24 min.", "Together these used 14 vCPU-hours.", "These runs were for 5 cuts of its faces together."]}}